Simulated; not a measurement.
{"title": "Selective deposition: a molecule's loss from a full layer of EtOH [ethanol] on amorphous Ta₂O₅ with 4.7 OH per nm², by heat", "notation": "A star marks what is bound to the surface. Where an atom or a bond is called the face's, it may be the layer's.", "scope": "Only a few sorts of loss were searched, and “the by-product” is whatever leaves the layer. The molecule's going back as it came isn't among them. A step that takes a proton of the face's was tried only for a molecule with one nearby. No other isomer of what leaves was searched.", "series": [{"series": "Selective deposition: a molecule's loss from a layer of EtOH [ethanol] on each surface, by heat", "what_changes": "the surface"}, {"series": "Selective deposition: a molecule's loss from a layer of each inhibitor on amorphous Ta₂O₅ with 4.7 OH per nm², by heat", "what_changes": "the inhibitor"}], "method": {"slab": "The slab was cut from a glass that the learned potential PET-MAD-S 1.6 quenched from the melt, and that r²SCAN+rVV10 relaxed to zero stress. Its lower part is held, and carries three split water molecules. That potential placed the water, and annealed the slab, and r²SCAN+rVV10 then chose among several forms. It carries a layer of C₂H₅O from EtOH, held by O–Ta bonds, in place of some of the face's OH (EtOH + OH* → C₂H₅O* + H₂O), with 6 in the cell, or 4.7 per nm². Learned potentials proposed that packing, and it's full by our own criterion. For each sort of loss up to three molecules were tried, from the half that the potential finds better held (or the nearest pairs, for a disulfide), and the easiest is given. A weaker one may go sooner, and the last ones later. For this record DFT relaxed all but the 49 held atoms of the slab's 138 (Ta₂₄C₁₂H₃₆O₆₆), in a periodic cell of 11.13 by 11.42 Å at 92° (1.27 nm²) that is 30 Å high.", "dft": "Plane-wave PAW DFT, with a cutoff of 540 eV (around which the plane waves fade out), the Γ point alone, Gaussian smearing of 0.01 eV and a dipole correction. Each gas is one molecule in a box, at the same cutoff. Structures were converged on r²SCAN+rVV10's own forces, to 0.03 eV/Å unless a doubt says otherwise, by our optimiser, in which a learned potential only chooses the next point. Each energy is then a single point with a search for lower electronic states, magnetic ones included. The values in HSE06-D3(BJ), optB88-vdW, rev-vdW-DF2 and ωB97M-V are such single points on r²SCAN+rVV10's structures, and not those methods' own minima or saddles.", "search_for_reactions": "The sorts of reaction were chosen by rule, from the molecule's groups and the face's sites. Each was searched with the potential PET-MAD (PET-MAD-S 1.6, learned from r²SCAN without spin), with D3(BJ) added, from many conformers at a few sites of each kind, by climbing from half-made bonds and by driving them. DFT followed the likeliest paths of the likeliest sorts, going by their tops and by how firmly their products are held. A product is its own path's, and a lower one may lie at another site. A saddle has a negative curvature in DFT, and was followed down on both sides. No barrier was searched for between the layer and a path's own start. A lower path, or another reaction altogether, may exist.", "warnings": "The optimiser's points go through the program's interface for dynamics, which can warn of a trajectory's energy whenever the search jumps to an unrelated structure. A real change of electronic state at a given structure shows against its single point, and is then listed as a doubt.", "states": "All of these are r²SCAN+rVV10's, unless a key names another method. An atom's number is its place in the cell, and a bonded neighbour is any atom within about 1.3 times the sum of the covalent radii, which at a saddle can be a mere contact. Energies count from the surface before the step, with any arriving gas far away. An imaginary wavenumber is from DFT's curvature along a direction that the optimiser's model gave, so its size is a lower limit. A slab's gap and edges are those of the whole thin slab at its k-points, surface states and underside included, so they aren't the material's own. Where a molecule has no bound empty level, its LUMO is a state of its box. The dipole is the whole cell's, and is positive where its positive end is on top. Lists of vibrations hold the other atoms still, and so can give a smaller imaginary one. Positions are those of the molecule and the atoms that hold it, with the vacuum along +z."}, "known_errors": ["This method's transition states missed our check against measurements: r²SCAN+rVV10 put 18 of 19, mostly of small molecules on silicon and metals, lower against the gas than experiments do, and was off by 0.38 eV on average (76% of their mean size, or 3.7 decades in a rate at 250 °C), and rev-vdW-DF2 by 0.30 eV (59%). A second check judged r²SCAN+rVV10's mean errors by pass marks that we fixed beforehand. Its measurements are mostly of small molecules, and its desorptions mostly of weakly bound ones, near 200 K. The 55 free-energy barriers to desorption from metals were 22% off, mostly too high, which passes, but is no better than guessing one value for all (rev-vdW-DF2 was 30% off, mostly too low, and misses). Without Au and Ag r²SCAN+rVV10's error is 32%, which would miss. The 31 on bare oxides and graphite were 18% off, which passes (rev-vdW-DF2 was 29% off, and misses). The 20 prefactors of desorption were 1.5 decades off, mostly too high, which only just passes, but is no better than guessing one value for all. The 16 free-energy barriers to a first reaction on metals were 26% off, mostly too low, which misses (rev-vdW-DF2 was 26% off, mostly too low, and misses). The 14 free-energy barriers to a layer's decomposition on metals were 51% off, mostly too high, which misses, and is no better than guessing one value for all (rev-vdW-DF2 was 50% off, and misses). The worst was four times too high, in a perfect layer that left its fragments no free site, and 3 more layers gave no value. The 10 chances that a precursor reacts at a collision were 4.2 decades off, too high in 8, which misses, and is no better than guessing one value for all (rev-vdW-DF2 was 4.0 decades off, too high in 8, and misses). About half of those references are our estimates from the dose that saturates a face, whereas the calculation is for its best site. The 12 chances that H₂ or CH₄ reacts at a collision with a metal were 1.6 decades off, too high in 12, which passes (rev-vdW-DF2 was 1.0 decades off, too high in 10, and passes). The 43 full layers' densities were 27% off, which misses. On metals the outcome was right for 42 of 43 molecules that react on heating, and 18 of 27 that leave whole, which misses. Another 5 of its slowest cases hadn't ended. No rate was checked for a precursor of Mo, Ru or Hf, on a native oxide, or for any precursor on a layer.", "Outside the rates, energies are electronic ones, extrapolated to no smearing, with no zero-point, thermal or entropy terms and no spin–orbit coupling. They hold for this slab and coverage, and the slab's size wasn't varied for this case.", "The layer is one small, perfect patch, and its neighbours' rearranging adds noise to every energy. A molecule beside a gap, a step or an earlier loss may go much sooner. One that has made further bonds to the face or to its neighbours, which this layer leaves out, may go much later.", "These are calculated steps on ideal slabs, and no forecast of whether or where a film grows, even where the methods agree. A rule that we built on such steps called 22 of 50 published cases of selective deposition rightly (44%), where always saying “no selectivity” gets 25.", "The Ta₂O₅ slab isn't in its lowest form. The values here count from the slab as it was prepared, unless they say otherwise."], "doubts": ["This is one patch of 1.3 nm² of one glass, whose sites differ from each other and from other patches'.", "Some of these results are doubtful; see the notes after them."], "reactions": [{"sort": "loss of an alkene", "equation": "C₂H₅O* → C₂H₄ + O* + H*", "reacting_bonds": {"where_the_path's_search_began": "with a hydrogen going to an O atom bonded to three Ta, for the third molecule that was tried", "bonds_to_form": ["H95–O63"], "bonds_to_break": ["O93–C92", "C91–H95"]}, "outcome": "One saddle was found on the path.", "values": [{"quantity": "energy of the highest saddle, from the surface before it", "eV": {"r²SCAN+rVV10": 2.05, "HSE06-D3(BJ)": 2.24, "optB88-vdW": 1.98, "rev-vdW-DF2": 1.97, "ωB97M-V": 2.34}, "agreement": "The slab's 5 methods with dispersion agree on the sign, and span 0.37 eV, or 18% of r²SCAN+rVV10's value."}, {"quantity": "reaction energy with all the products on the surface, from the surface before it", "eV": {"r²SCAN+rVV10": 1.43, "HSE06-D3(BJ)": 1.46, "optB88-vdW": 1.4, "rev-vdW-DF2": 1.42, "ωB97M-V": 1.41}, "agreement": "The slab's 5 methods with dispersion agree on the sign, and span 0.06 eV, or 4% of r²SCAN+rVV10's value."}, {"quantity": "reaction energy with the by-product in the gas, from the surface before it", "eV": {"r²SCAN+rVV10": 1.8, "HSE06-D3(BJ)": 1.88, "optB88-vdW": 1.79, "rev-vdW-DF2": 1.71, "ωB97M-V": 1.78}, "agreement": "The slab's 5 methods with dispersion agree on the sign, and span 0.17 eV, or 9% of r²SCAN+rVV10's value."}, {"quantity": "desorption energy of the by-product, which includes the surface's relaxation afterwards, with no barrier searched for", "eV": {"r²SCAN+rVV10": 0.37, "HSE06-D3(BJ)": 0.42, "optB88-vdW": 0.39, "rev-vdW-DF2": 0.29, "ωB97M-V": 0.37}, "agreement": "The slab's 5 methods with dispersion agree on the sign, and span 0.13 eV, or 35% of r²SCAN+rVV10's value."}], "states": [{"state": "the path's start", "is": "a minimum", "energy_eV": 0.03, "lengths_Å": {"H95–O63": 2.66, "O93–C92": 1.42, "C91–H95": 1.09}}, {"state": "the saddle", "is": "a saddle", "energy_eV": 2.05, "lengths_Å": {"H95–O63": 1.25, "O93–C92": 2.07, "C91–H95": 1.36}, "angles_deg": {"C91–H95–O63": 173}, "imaginary_wavenumber_per_cm": 994, "bonded_neighbours_Å": {"O63": "H95 1.25, Ta57 2.14, Ta72 2.17, Ta74 2.23", "C91": "H94 1.09, H96 1.09, H95 1.36, C92 1.38", "C92": "H97 1.08, H98 1.08, C91 1.38", "O93": "Ta72 1.78", "H95": "O63 1.25, C91 1.36"}, "bader_charges_e": {"O63": -1.29, "C91": -0.16, "C92": 0.09, "O93": -1.03, "H95": 0.44}, "gap_eV": {"r²SCAN+rVV10": 3.65, "HSE06-D3(BJ)": 4.73}, "dipole_e_Å": 0.79}, {"state": "the path's end", "is": "a minimum", "energy_eV": 1.43, "lengths_Å": {"H95–O63": 0.99, "O93–C92": 2.96, "C91–H95": 2.09}, "bonded_neighbours_Å": {"O63": "H95 0.99, Ta57 2.23, Ta74 2.26, Ta72 2.30", "C91": "H94 1.08, H96 1.09, C92 1.33", "C92": "H97 1.08, H98 1.09, C91 1.33", "O93": "Ta72 1.74", "H95": "O63 0.99"}, "bader_charges_e": {"O63": -1.33, "C91": -0.1, "C92": -0.03, "O93": -1.05, "H95": 0.6}, "gap_eV": {"r²SCAN+rVV10": 3.62, "HSE06-D3(BJ)": 4.7}, "dipole_e_Å": 0.64}, {"state": "the surface after the step", "is": "a minimum", "lengths_Å": {"H95–O63": 0.97}, "bonded_neighbours_Å": {"O63": "H95 0.97, Ta57 2.22, Ta74 2.23, Ta72 2.33", "O93": "Ta72 1.74", "H95": "O63 0.97"}, "bader_charges_e": {"O63": -1.31, "O93": -1.05, "H95": 0.62}, "gap_eV": {"r²SCAN+rVV10": 3.62, "HSE06-D3(BJ)": 4.7}, "band_edges_from_the_vacuum_eV": {"r²SCAN+rVV10": {"highest_filled": -6.38, "lowest_empty": -2.75}, "HSE06-D3(BJ)": {"highest_filled": -7.15, "lowest_empty": -2.45}}, "dipole_e_Å": 0.47}, {"state": "the leaving gas", "is": "a molecule of C₂H₄", "bonded_neighbours_Å": {"C91": "H96 1.08, H94 1.08, C92 1.32", "C92": "H98 1.08, H97 1.08, C91 1.32"}, "bader_charges_e": {"C91": -0.03, "C92": -0.03}, "homo_lumo_gap_eV": {"r²SCAN+rVV10": 6.24, "HSE06-D3(BJ)": 7.1}}], "vibrations_at_its_top": {"method": "r²SCAN+rVV10, harmonic, with imaginary wavenumbers written as negative", "moving_atoms": "C2H5O2", "zero_point_energy_less_the_reactants_eV": -0.19, "wavenumbers_per_cm": [3251, 3190, 3157, 3095, 1562, 1456, 1339, 1316, 1252, 1215, 1097, 971, 933, 847, 823, 618, 573, 514, 433, 380, 356, 259, 209, 135, 130, 55, -995]}, "positions_Å": {"the saddle": "Ta57 6.43 6.01 14.32; O63 8.34 5.75 15.27; Ta72 7.96 3.68 15.80; Ta74 9.69 7.03 14.04; C91 8.93 6.83 17.57; C92 8.94 5.76 18.44; O93 8.40 4.00 17.49; H94 8.12 7.55 17.63; H95 8.55 6.25 16.40; H96 9.89 7.21 17.23; H97 9.86 5.24 18.69; H98 8.11 5.56 19.10", "the surface after the step": "Ta57 6.42 6.01 14.28; O63 8.37 5.82 15.32; Ta72 7.95 3.59 15.85; Ta74 9.73 7.05 14.05; O93 8.37 4.05 17.47; H95 8.35 6.16 16.23"}}], "rates": {"about": "Rates are by transition-state theory, from each named method's energies on r²SCAN+rVV10's structures, with a value for each temperature. The spread is the range of the methods' logarithms. rev-vdW-DF2 and optB88-vdW are close kin, so their agreement shows little. Gases are ideal, with their translation, rigid rotation, symmetry number and spin. Calculated vibrations are r²SCAN+rVV10's harmonic ones, of the whole molecule and of the surface's light atoms that it engages. A small imaginary one counts as real, and any under 50 cm⁻¹ is raised to that. Every site is taken to cover 0.2 nm², to match the calculated one, to ignore its neighbours and to trap each molecule that strikes it while it's empty. Desorption follows from that by detailed balance. “At once” marks a constant over kT/h, about 10¹³ s⁻¹, where this theory fails and no spread is given. A reaction's rate is how fast an unreacted site is converted for good, if that were its only reaction. A layer's group that leaves as a molecule counts as lost only once it's in the gas. Tunnelling, other conformers and a weakly bound molecule's free gliding are left out, so the spread isn't the whole error. These are single steps on an ideal face, and not rates of growth.", "celsius": [150, 250, 350, 450], "reactions": [{"equation": "C₂H₅O* → C₂H₄ + O* + H*", "vibrations": "calculated", "over_its_transition_state": {"log10_prefactor_per_second_at_250_C": 12.7, "arrhenius_activation_energy_eV_at_250_C": {"r²SCAN+rVV10": 1.9, "rev-vdW-DF2": 1.82, "optB88-vdW": 1.83, "HSE06-D3(BJ)": 2.09, "ωB97M-V": 2.19}, "log10_rate_constant_per_second": {"r²SCAN+rVV10": [-9.9, -5.6, -2.7, -0.5], "rev-vdW-DF2": [-8.9, -4.8, -2.0, 0.1], "optB88-vdW": [-9.1, -4.9, -2.1, 0.0], "HSE06-D3(BJ)": [-12.1, -7.4, -4.2, -1.8], "ωB97M-V": [-13.4, -8.4, -5.0, -2.5], "spread": [4.5, 3.6, 3.0, 2.6]}}, "log10_reverse_rate_constant_per_second": {"r²SCAN+rVV10": [5.1, 6.3, 7.1, 7.6], "rev-vdW-DF2": [5.9, 6.9, 7.6, 8.1], "optB88-vdW": [5.6, 6.6, 7.4, 7.9], "HSE06-D3(BJ)": [3.3, 4.8, 5.8, 6.5], "ωB97M-V": [1.4, 3.3, 4.5, 5.4], "spread": [4.5, 3.6, 3.1, 2.7]}, "desorption_of_its_by_product": {"log10_prefactor_per_second_at_250_C": 14.9, "arrhenius_activation_energy_eV_at_250_C": {"r²SCAN+rVV10": 0.26, "optB88-vdW": 0.29, "HSE06-D3(BJ)": 0.31, "ωB97M-V": 0.26}, "log10_rate_constant_per_second": {"r²SCAN+rVV10": [11.7, 12.3, 12.7, 13.0], "rev-vdW-DF2": [12.6, "at once", "at once", "at once"], "optB88-vdW": [11.4, 12.1, 12.5, 12.8], "HSE06-D3(BJ)": [11.1, 11.9, 12.3, 12.6], "ωB97M-V": [11.7, 12.3, 12.7, 13.0], "spread": [1.5, null, null, null]}}, "log10_rate_per_site_per_second": {"r²SCAN+rVV10": [-9.9, -5.6, -2.7, -0.5], "rev-vdW-DF2": [-8.9, -4.8, -2.0, 0.1], "optB88-vdW": [-9.1, -4.9, -2.1, 0.0], "HSE06-D3(BJ)": [-12.1, -7.4, -4.2, -1.8], "ωB97M-V": [-13.4, -8.4, -5.0, -2.5], "spread": [4.5, 3.6, 3.0, 2.6]}}]}, "notes_on_the_results": {"doubts": ["The layer is crowded, in that its weakest molecule gains 0.4 eV less than a lone one in r²SCAN+rVV10. Any one molecule's loss can relieve that, so a fast loss may only thin the layer."]}, "run_times": ["r²SCAN+rVV10 relaxation, with the learned potential PET-MAD choosing the steps, 2 runs (132 to 138 atoms): 52 to 75 s each on 16 vCPUs (AMD EPYC).", "r²SCAN+rVV10 single point, with a search for lower electronic states, 5 runs (132 to 138 atoms): 113 to 680 s each on 16 vCPUs (AMD EPYC, Intel Xeon).", "search for the step's paths with the learned potential PET-MAD and D3(BJ) (138 atoms): 2,380 s on 32 vCPUs (AMD EPYC).", "r²SCAN+rVV10 search for saddles and their ends in the DFT code, with the learned potential PET-MAD choosing the steps (138 atoms): 3,645 s on 16 vCPUs (Intel Xeon).", "r²SCAN+rVV10 relaxation of a molecule in the DFT code, with the learned potential PET-MAD choosing the steps (6 atoms): 73 s on 8 vCPUs (Intel Xeon).", "r²SCAN+rVV10 single point of a molecule in the DFT code, with a search for lower electronic states (6 atoms): 91 s on 8 vCPUs (Intel Xeon).", "rev-vdW-DF2 single point of a molecule in the DFT code, with a search for lower electronic states (6 atoms): 57 s on 8 vCPUs (Intel Xeon).", "optB88-vdW single point of a molecule in the DFT code, with a search for lower electronic states (6 atoms): 60 s on 8 vCPUs (Intel Xeon).", "HSE06-D3(BJ) single point of a molecule in the DFT code, with a search for lower electronic states (6 atoms): 63 s on 8 vCPUs (Intel Xeon).", "ωB97M-V single point of a molecule in the DFT code, with a search for lower electronic states (6 atoms): 77 s on 8 vCPUs (Intel Xeon).", "rev-vdW-DF2 single point, with a search for lower electronic states (138 atoms): 178 s on 16 vCPUs (Intel Xeon).", "optB88-vdW single point, with a search for lower electronic states (138 atoms): 111 s on 16 vCPUs (AMD EPYC).", "HSE06-D3(BJ) single point, with a search for lower electronic states (138 atoms): 462 s on 16 vCPUs (AMD EPYC).", "ωB97M-V single point, with a search for lower electronic states (138 atoms): 4,737 s on 16 vCPUs (Intel Xeon).", "rev-vdW-DF2 single points on 3 structures in the DFT code, with a search for lower electronic states (138 atoms): 184 s on 16 vCPUs (AMD EPYC).", "optB88-vdW single points on 3 structures in the DFT code, with a search for lower electronic states (138 atoms): 255 s on 16 vCPUs (AMD EPYC).", "HSE06-D3(BJ) single points on 3 structures in the DFT code, with a search for lower electronic states (138 atoms): 1,620 s on 16 vCPUs (AMD EPYC).", "ωB97M-V single points on 3 structures in the DFT code, with a search for lower electronic states (138 atoms): 7,472 s on 16 vCPUs (AMD EPYC).", "r²SCAN+rVV10 force constants by finite differences in the DFT code, 4 runs (132 to 138 atoms): 491 to 2,805 s each on 16 vCPUs (AMD EPYC, Intel Xeon).", "r²SCAN+rVV10 force constants by finite differences in the DFT code (6 atoms): 178 s on 8 vCPUs (Intel Xeon)."]}